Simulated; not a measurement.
{"formula": "NbRhGe", "space_group": "Pnma", "property": "Seebeck coefficient against doping and temperature", "of": {"carriers": "electrons"}, "method": {"name": "Boltzmann equation at a constant relaxation time, on HSE06's bands with spin–orbit coupling, as our own script fitted them to its levels and r²SCAN's", "program": "The DFT code and BoltzTraP2 26.3.1", "known_error": "In our tests on five undoped semimetals at 300 K, it had the wrong sign in two, and missed the measured coefficients by 8 to 79 μV/K, while it gave another, Fe₂VAl, a false gap of about 1 eV. In later tests with the DFT code on ScAs and WSi₂, whose bands overlap by over 1 eV, it had the right signs, and missed their small coefficients by up to 7 μV/K. Our only test on a doped crystal whose bands overlap by over 0.1 eV in r²SCAN was Cu₃SbSe₄, which is really a semiconductor, and there it missed measured coefficients by up to 370 μV/K."}, "notes": ["BoltzTraP2 interpolated the bands from 790 k-points that symmetry leaves distinct, and misses further points near the edges by about 4 meV.", "Each mass is that of one parabolic band with as many electrons and the same conductivity or Seebeck coefficient. Those are of the electrons alone, and count the undoped crystal's own among them.", "The values without an axis are for grains of all orientations side by side.", "While one sign of carrier conducts, the coefficient depends on how the relaxation time changes with energy, and not on its length. The second set of values has scattering in proportion to the density of states, which in doped crystals missed measurements by more, nearly always falling short, and sometimes had the wrong sign. Among undoped semimetals it had the measured sign in CoSi, NbP, NbAs, TaAs and ScAs, but on r²SCAN's bands not in Fe₂VAl.", "Doping only moves the Fermi level in the static crystal's bands, which is crude at 10²¹ per cm³. Phonon drag and polarons are left out, and whether the crystal can be so doped or so heated isn't calculated."], "caution": "Some of these results are doubtful; see the notes after them.", "values": {"net_doping_per_cm3": [1e+18, 1e+19, 1e+20, 1e+21], "seebeck_coefficient_microvolt_per_K": {"300 K": [15, 15, 13, -15], "600 K": [15, 14, 12, -16], "900 K": [14, 14, 12, -12]}, "seebeck_coefficient_with_scattering_by_density_of_states_microvolt_per_K": {"300 K": [-6, -6, -9, -6], "600 K": [-18, -18, -18, -7], "900 K": [-19, -19, -18, -5]}, "seebeck_coefficient_by_axis_microvolt_per_K": {"a": {"300 K": [20, 20, 19, -9], "600 K": [26, 26, 24, -4], "900 K": [30, 29, 27, 3]}, "b": {"300 K": [9, 9, 7, -21], "600 K": [4, 4, 1, -27], "900 K": [2, 2, -1, -25]}, "c": {"300 K": [17, 17, 16, -9], "600 K": [19, 18, 17, -7], "900 K": [17, 17, 15, -7]}}, "conductivity_over_relaxation_time_1e18_per_ohm_m_s": {"300 K": [53, 53, 52, 54], "600 K": [56, 56, 55, 57], "900 K": [60, 60, 60, 61]}, "conductivity_over_relaxation_time_by_axis_1e18_per_ohm_m_s": {"a": {"300 K": [51, 50, 49, 46], "600 K": [53, 52, 52, 49], "900 K": [56, 56, 55, 52]}, "b": {"300 K": [66, 66, 65, 77], "600 K": [71, 71, 71, 80], "900 K": [79, 79, 79, 84]}, "c": {"300 K": [42, 42, 41, 40], "600 K": [44, 44, 43, 42], "900 K": [46, 46, 46, 45]}}, "undoped_seebeck_coefficient_microvolt_per_K": {"300 K": 15, "600 K": 15, "900 K": 14}, "undoped_seebeck_coefficient_with_scattering_by_density_of_states_microvolt_per_K": {"300 K": -5, "600 K": -18, "900 K": -19}, "undoped_seebeck_coefficient_by_axis_microvolt_per_K": {"a": {"300 K": 20, "600 K": 26, "900 K": 30}, "b": {"300 K": 9, "600 K": 4, "900 K": 2}, "c": {"300 K": 17, "600 K": 19, "900 K": 17}}, "undoped_conductivity_over_relaxation_time_1e18_per_ohm_m_s": {"300 K": 53, "600 K": 56, "900 K": 60}, "undoped_conductivity_over_relaxation_time_by_axis_1e18_per_ohm_m_s": {"a": {"300 K": 51, "600 K": 53, "900 K": 56}, "b": {"300 K": 66, "600 K": 71, "900 K": 79}, "c": {"300 K": 42, "600 K": 44, "900 K": 46}}, "undoped_carriers_of_each_sign_per_cm3": {"300 K": 4e+20, "600 K": 5e+20, "900 K": 6.8e+20}, "fermi_level_above_the_conduction_band_bottom_eV": {"300 K": [0.24, 0.24, 0.25, 0.36], "600 K": [0.25, 0.25, 0.26, 0.36], "900 K": [0.26, 0.26, 0.27, 0.36]}, "conductivity_mass_in_electron_masses": {"300 K": [0.37, 0.37, 0.39, 0.57], "600 K": [0.44, 0.44, 0.46, 0.62], "900 K": [0.55, 0.56, 0.57, 0.72]}, "seebeck_mass_in_electron_masses": {"300 K": [0.72, 0.72, 0.74, 0.81], "600 K": [0.77, 0.77, 0.77, 0.81], "900 K": [0.82, 0.82, 0.82, 0.86]}, "highest_power_factor_over_relaxation_time_1e10_W_per_m_K2_s": {"300 K": 1.2, "600 K": 1.4, "900 K": 0.94}, "doping_at_that_power_factor_per_cm3": {"300 K": 1e+21, "600 K": 1e+21, "900 K": 1e+21}, "seebeck_coefficient_at_that_power_factor_microvolt_per_K": {"300 K": -15, "600 K": -16, "900 K": -12}, "overlap_of_these_bands_eV": 0.48}, "structure": {"cell": {"a": 6.471, "b": 3.838, "c": 7.434}, "sites": [["Nb", "4c", 0.0275, 0.25, 0.1784], ["Rh", "4c", 0.1431, 0.25, 0.562], ["Ge", "4c", 0.261, 0.25, 0.8761]], "relaxed_in": "r²SCAN", "starting_structure": "a calculated one from the Materials Project"}, "ground_state": {"method": "r²SCAN", "program": "dft", "energy_above_hull_meV_per_atom": 0, "magnetic_order": "none"}, "notes_on_the_results": {"notes": ["The bands are r²SCAN's, corrected by a fit to HSE06's own levels at 66 k-points. Near the edges the fit misses a point that is left out of it by about 19 meV, on average.", "The bands have an overlap of 0.48 eV, against an overlap of 0.38 eV in r²SCAN with spin–orbit coupling. A narrow gap or an overlap can change much with the method, and these results with it.", "Within 0.3 eV of their bottom, the conduction bands have minima at a point near k = (0.28, 0, 0.4) (4 valleys). Here k is in the reciprocal axes of the conventional cell. Valleys with a barrier of under 15 meV between them count as one.", "If the real crystal has a gap, even HSE06 may leave it too narrow or closed, since the structure was relaxed without one, which can move the bonds that set it.", "The undoped crystal's own electrons and holes change the coefficient by 10 μV/K or more up to 10²⁰ per cm³ at 300 K, up to 10²¹ at 600 K and up to 10²¹ at 900 K, and the second set's often at heavier doping and lower temperature too. Those values, of which some even have their sign reversed, hang on the overlap, and on giving electrons and holes the same relaxation time.", "The undoped values hang on the overlap, and the coefficient above all on the assumption that electrons and holes have the same relaxation time. At 300, 600 and 900 K the two sets disagree even in its sign, so the bands alone don't settle it.", "The highest power factor is sought among the dopings of 10¹⁷ to 10²¹ per cm³ that give the coefficient the carriers' own sign, and leave the Fermi level within 0.5 eV of the overlap. At 300, 600 and 900 K it is still rising at one of those limits. At 300, 600 and 900 K its coefficient is under 100 μV/K in size, so the carriers' own conduction of heat would leave a poor thermoelectric."]}, "run_times": {"this_property": ["r²SCAN+SOC single point with band energies, 17 runs (12 atoms, 280 k-points): from 20 s (bands at 6 k-points) to 43 s (bands at 80 k-points) on 16 vCPUs (AMD EPYC), summing to 9.6 min.", "Gaussian-process model of a hybrid's correction to the bands, 5 runs: 2 to 3 s each on 4 vCPUs (AMD EPYC), summing to 14 s.", "HSE06+SOC single point with band energies, 9 runs (12 atoms, 45 k-points, bands at 6 k-points, light settings): 70 to 96 s each on 32 vCPUs (AMD EPYC), summing to 12 min.", "BoltzTraP2, band interpolation and Boltzmann transport (12 atoms, 13 bands, 790 irreducible k-points): 30 s on 4 vCPUs (AMD EPYC).", "BoltzTraP2, band interpolation and search for valleys (12 atoms, 13 bands, 790 irreducible k-points): 22 s on 4 vCPUs (AMD EPYC).", "Together these used 9.3 vCPU-hours."]}}